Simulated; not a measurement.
{"formula": "UReB4", "space_group": "Cmmm", "property": "Bader charges", "method": {"name": "r²SCAN, with Bader's analysis of the density", "program": "our DFT code", "known_error": "In our tests on over 100 crystals, our DFT code's and VASP's mean charges of an element differed by 0.01 e in the median, and by about 0.3 e at most, in perchlorates, where our DFT code's match a calculation with all the electrons."}, "notes": ["Sites are numbered by element in the order of the structure's list, and are given only where an element's atoms differ by 0.05 e or more.", "A Bader charge is not an oxidation state: in a salt it's usually smaller, and in an alloy it also counts how the atoms share the space.", "Our own script averages the atoms' charges, and gives any maximum of the density on a bond between two like atoms of a non-metal or metalloid to those atoms.", "Electrons between the atoms, as in an electride, count as an atom's unless the density has a maximum there.", "The values leave out spin–orbit coupling.", "The remaining notes are on the crystal's structure and ground state.", "A partly filled 5f shell has several states in r²SCAN, and a calculation can end in one that is up to 0.1 eV per atom above the lowest, with another gap and another ranking of the magnetic orders. In our tests, r²SCAN's volumes for metals with moments on uranium ran from 4% too small to 7% too large.", "DFT can miss strong correlation in the 5f bands of uranium, so the real states at the Fermi level may be quite different.", "r²SCAN can give a metal moments that are too large, or that the real one lacks, and can choose the wrong order."], "caution": "The crystal's structure or ground state is in some doubt; see the notes after the results.", "structure": {"cell": {"a": 7.322, "b": 9.367, "c": 3.607}, "sites": [["U", "4i", 0, 0.2004, 0], ["Re", "4g", 0.314, 0, 0], ["B", "4h", 0.1212, 0, 0.5], ["B", "4j", 0, 0.4071, 0.5], ["B", "8q", 0.2239, 0.3417, 0.5]], "relaxed_in": "r²SCAN", "starting_structure": "a calculated one from the Materials Project"}, "values": {"mean_charges_e": {"U": 1.69, "Re": 0.31, "B": -0.5}, "charges_of_unlike_sites_e": {"B1": -0.54, "B2": -0.54, "B3": -0.46}, "mean_basin_volumes_Å3": {"U": 16.6, "Re": 13.9, "B": 7.8}}, "ground_state": {"method": "r²SCAN", "program": "our DFT code", "energy_above_hull_meV_per_atom": 0, "magnetic_order": "antiferromagnetic"}, "notes_on_the_results": {"notes": ["The remaining notes are on the crystal's structure and ground state.", "The ground state's moments on uranium are the spins alone, without the orbital moments that spin–orbit coupling brings. The real moments on uranium, and their order, may be quite different, and in many such metals they vanish.", "Spin–orbit coupling takes the ground state's density of states at the Fermi level from 0.33 to 0.45 per eV per atom."]}, "run_times": {"this_property": ["Our DFT code, r²SCAN single point with Bader charges (24 atoms, 384 k-points, spin-polarised): 63 s on 16 vCPUs (AMD EPYC)."]}}